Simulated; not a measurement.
{"formula": "Nb3SiC", "space_group": "Cmcm", "property": "Bader charges", "method": {"name": "r²SCAN, with Bader's analysis of the density", "program": "our DFT code", "known_error": "In our tests on over 100 crystals, our DFT code's and VASP's mean charges of an element differed by 0.01 e in the median, and by about 0.3 e at most, in perchlorates, where our DFT code's match a calculation with all the electrons."}, "notes": ["Sites are numbered by element in the order of the structure's list, and are given only where an element's atoms differ by 0.05 e or more.", "A Bader charge is not an oxidation state: in a salt it's usually smaller, and in an alloy it also counts how the atoms share the space.", "Our own script averages the atoms' charges, and gives any maximum of the density on a bond between two like atoms of a non-metal or metalloid to those atoms.", "Electrons between the atoms, as in an electride, count as an atom's unless the density has a maximum there."], "values": {"mean_charges_e": {"Nb": 1.07, "Si": -1.35, "C": -1.86}, "charges_of_unlike_sites_e": {"Nb1": 1.12, "Nb2": 1.05}, "mean_basin_volumes_Å3": {"Nb": 14.1, "Si": 18.2, "C": 11.3}}, "structure": {"cell": {"a": 3.336, "b": 10.416, "c": 8.289}, "sites": [["Nb", "4c", 0, 0.0565, 0.25], ["Nb", "8f", 0, 0.364, 0.0545], ["Si", "4c", 0, 0.7454, 0.25], ["C", "4a", 0, 0, 0]], "relaxed_in": "r²SCAN", "starting_structure": "a calculated one, made by putting other elements into a structure from the Materials Project or the Crystallography Open Database and relaxing it with the learned potential PET-OMat"}, "ground_state": {"method": "r²SCAN", "program": "our DFT code", "energy_above_hull_meV_per_atom": 0, "magnetic_order": "none"}, "run_times": {"this_property": ["Our DFT code, r²SCAN single point with Bader charges (10 atoms, 600 k-points): 19 s on 4 vCPUs (AMD EPYC)."]}}